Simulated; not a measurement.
{"formula": "Mg5I2O12", "space_group": "P1", "property": "relaxed structure and formation energy", "method": {"name": "r²SCAN", "program": "dft", "known_error": "On oxides and halides in our tests, it missed measured formation enthalpies by 0.07 eV per atom and volumes by 1% on average. Its competing phases and elements may have used any of our builds. Put on one zero, their energies agreed within 0.13 meV per atom in nine of ten, but about one magnetic run in fifty ended in another state."}, "notes": ["A learned potential took the relaxation's first steps, and DFT finished it. No distortion of lower symmetry was looked for, except any that an order of spins or orbitals brings, so the crystal may be unstable against one.", "The values with spin–orbit coupling rest on a further run, with no atom moved. All the others leave it out.", "The hull is built from a list of measured and predicted phases of these elements, in the same method. Most of those were relaxed by a learned potential and then loosely by DFT, which in a few left the potential's cell as it was.", "A label such as Mg1 counts that element's sites, in the structure's order.", "The formation energy is relative to hcp Mg, solid I₂ and O₂ molecules.", "Our list of phases has no other structure of this formula, so none was compared.", "The gap in r²SCAN is typically 20 to 30% too narrow, by our tests."], "structure": {"cell": {"a": 5.104, "b": 5.281, "c": 7.581, "alpha": 90.16, "beta": 89.24, "gamma": 89.84}, "sites": [["Mg", "1a", 0, 0, 0], ["Mg", "1a", 0.005, 0.4451, 0.7536], ["Mg", "1a", 0.4949, 0.3875, 0.5045], ["Mg", "1a", 0.5153, 0.9441, 0.2896], ["Mg", "1a", 0.5297, 0.4927, 0.0312], ["I", "1a", 0.0169, 0.4519, 0.2823], ["I", "1a", 0.5034, 0.9299, 0.7758], ["O", "1a", 0.1409, 0.3731, 0.05], ["O", "1a", 0.1956, 0.1076, 0.7527], ["O", "1a", 0.2003, 0.1747, 0.3637], ["O", "1a", 0.3244, 0.6282, 0.3279], ["O", "1a", 0.36, 0.6147, 0.7105], ["O", "1a", 0.38, 0.8621, 0.0124], ["O", "1a", 0.6119, 0.0166, 0.552], ["O", "1a", 0.6913, 0.215, 0.8646], ["O", "1a", 0.7124, 0.2656, 0.223], ["O", "1a", 0.7978, 0.7399, 0.8462], ["O", "1a", 0.8435, 0.7387, 0.1942], ["O", "1a", 0.8698, 0.5048, 0.5053]], "relaxed_in": "r²SCAN", "before_relaxation": {"source": "a guess, made by putting other elements into another crystal's structure, and relaxing or resizing it with learned potentials", "space_group": "P1", "cell": {"a": 5.124, "b": 5.293, "c": 7.557, "alpha": 89.64, "beta": 89.45, "gamma": 89.75}, "sites": [["Mg", "1a", 0, 0, 0], ["Mg", "1a", 0.0033, 0.4461, 0.7544], ["Mg", "1a", 0.4928, 0.3885, 0.5037], ["Mg", "1a", 0.5105, 0.9471, 0.2867], ["Mg", "1a", 0.5219, 0.4906, 0.0241], ["I", "1a", 0.0123, 0.4568, 0.282], ["I", "1a", 0.5026, 0.9295, 0.7747], ["O", "1a", 0.1351, 0.3762, 0.0467], ["O", "1a", 0.1924, 0.1073, 0.7495], ["O", "1a", 0.1966, 0.1763, 0.3625], ["O", "1a", 0.3199, 0.6328, 0.3314], ["O", "1a", 0.3602, 0.6097, 0.7156], ["O", "1a", 0.3789, 0.8642, 0.0145], ["O", "1a", 0.6114, 0.0155, 0.5483], ["O", "1a", 0.6921, 0.2142, 0.8631], ["O", "1a", 0.703, 0.2747, 0.222], ["O", "1a", 0.7974, 0.7384, 0.8489], ["O", "1a", 0.8435, 0.7503, 0.196], ["O", "1a", 0.8652, 0.5048, 0.508]]}}, "values": {"formation_energy_eV_per_atom": -1.749, "energy_above_hull_meV_per_atom": 0, "cohesive_energy_eV_per_atom": 4.13, "band_gap_eV": 3.31, "gap_is_direct": false, "least_direct_gap_eV": 3.33, "density_g_per_cm3": 4.61, "volume_Å3_per_atom": 10.75, "magnetic_order": "none", "formation_energy_with_spin_orbit_eV_per_atom": -1.74, "band_gap_with_spin_orbit_eV": 3.31, "least_direct_gap_with_spin_orbit_eV": 3.34, "dimensions_of_bonding": 3, "is_polar": true, "nearest_neighbours_Å": {"I–O": 1.84, "Mg–O": 1.95}, "neighbours": {"Mg1": "7 O (6 at 2.07 to 2.21 and 1 at 2.62 Å) [1 more O at 3.09 Å]", "Mg2 and Mg4": "6 O at 1.95 to 2.39 Å [MgO₆ octahedron, uneven bonds, angles 74 to 108°]", "Mg3": "6 O (5 at 2.01 to 2.17 and 1 at 2.48 Å) [1 more O at 2.83 Å]", "Mg5": "8 O at 2.09 to 2.67 Å [1 more O at 3.19 Å]", "I1 and I2": "6 O at 1.84 to 1.93 Å [IO₆ octahedron, angles 84 to 99°]", "O1, O4 and O5": "1 I at 1.86 to 1.91 Å and 3 Mg (2 at 1.95 to 2.13 and 1 at 2.39 to 2.67 Å)", "O2, O3, O7 and O12": "1 I at 1.84 to 1.86 Å and 2 Mg at 2.01 to 2.19 Å", "O6, O8 and O11": "1 I at 1.88 to 1.93 Å and 3 Mg at 2.07 to 2.42 Å", "O9": "1 I at 1.90 Å and 4 Mg (2 at 2.04 to 2.11 and 2 at 2.48 to 2.62 Å)", "O10": "1 I at 1.89 Å and 3 Mg (1 at 2.00, 1 at 2.08 and 1 at 2.35 Å)"}, "shortest_distances_of_other_pairs_Å": {"Mg–Mg": 2.85}, "lowest_mixture_of_other_formulas": [{"formula": "Mg(IO3)2", "space_group": "P2_1", "share_of_atoms": 0.474, "formation_energy_eV_per_atom": -0.979, "structure_is_from": "the Materials Project"}, {"formula": "MgO", "space_group": "Fm-3m", "share_of_atoms": 0.421, "formation_energy_eV_per_atom": -2.973, "structure_is_from": "the Materials Project"}, {"formula": "O2", "space_group": "C2/m", "share_of_atoms": 0.105, "formation_energy_eV_per_atom": -0.028, "structure_is_from": "the Materials Project"}], "energy_above_that_mixture_meV_per_atom": -31}, "notes_on_the_results": {"notes": ["Through its 6 to 8 O, each Mg shares faces with 1 to 2 Mg and 0 to 1 I, edges with 1 to 5 Mg and 0 to 3 I, and corners with 3 to 5 Mg and 1 to 6 I. Through its 6 O, I1 shares edges with 5 Mg, and corners with 7 Mg. Through its 6 O, I2 shares a face with 1 Mg, edges with 2 Mg, and corners with 9 Mg.", "The relaxed crystal is itself among the listed phases, one built by analogy.", "No moments survive from a start with parallel spins.", "The band gap is indirect, from the zone-boundary point k = (0.5, 0, 0.5) to Γ. The least direct gap lies at Γ. Here k is in the reciprocal axes of the conventional cell."]}, "run_times": {"relaxation_and_ground_state": ["The learned potential PET-MAD, first guess at the structure, which DFT may not use (19 atoms): 12 s on 4 vCPUs (AMD EPYC).", "r²SCAN single point, 2 runs (19 atoms): 16 s (48 k-points, spin-polarised) and 24 s (192 k-points) on 16 vCPUs (Intel Xeon).", "r²SCAN single point (19 atoms, 36 k-points): 36 s on 4 vCPUs (Intel Xeon).", "r²SCAN relaxation (19 atoms, 48 k-points, 6 steps): 19 s on 16 vCPUs (Intel Xeon).", "r²SCAN single point with band energies, 2 runs (19 atoms, 48 k-points): 16 s (bands at 44 k-points) and 33 s (bands at 155 k-points) on 16 vCPUs (Intel Xeon).", "r²SCAN+SOC single point with band energies (19 atoms, 36 k-points, bands at 14 k-points): 20 s on 16 vCPUs (Intel Xeon).", "Together these used 37 vCPU-minutes."]}}